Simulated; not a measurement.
{"formula": "Ca2FeAsO6", "space_group": "P4mm", "property": "magnetic ordering temperature, exchange couplings and magnons", "method": {"name": "r²SCAN+U (U = 2.5 eV on Fe) fit to collinear orders' energies, with a classical Monte Carlo", "program": "The DFT code and UppASD 6.0.2", "known_error": "On oxides and fluorides with a U it was mostly too low, and came within a quarter of the measured ordering temperature for 7 of 9 in our first test but only 1 of 11 in a second, where it gave 0.1 to 2 times the measured one, and it was far too high for a ferromagnetic iodide."}, "notes": ["The couplings are from the energies of collinear orders, with the relaxed crystal held. 18 runs were made, in cells of up to 40 atoms. The k-meshes have 24 to 75 points.", "The magnons are from linear spin-wave theory without anisotropy.", "The Curie–Weiss temperature is much rougher than an ordering temperature, and can have the wrong sign where couplings compete.", "A coupling's neighbours are the number of such pairs that an atom of its first site has, on average.", "With the same couplings, quantum spins S would have mean-field and Curie–Weiss temperatures (S + 1)/S times as large as these classical ones.", "With a U the couplings and magnons may still be too strong. Classical spins order too low, which can hide that in the temperature.", "The remaining notes are on the crystal's structure and ground state.", "In our tests on oxides, the gap in r²SCAN with a U missed measured ones by 0.5 eV on average, and was about as often too wide as too narrow.", "r²SCAN+U can choose the wrong magnetic order, or give one to a crystal that really has none."], "structure": {"cell": {"a": 5.131, "c": 4.551}, "sites": [["Ca", "2c", 0.5, 0, 0], ["Fe", "1a", 0, 0, 0.4586], ["As", "1b", 0.5, 0.5, 0.4426], ["O", "1a", 0, 0, 0.862], ["O", "1b", 0.5, 0.5, 0.8179], ["O", "4d", 0.2627, 0.2627, 0.3371]], "relaxed_in": "r²SCAN+U (U = 2.5 eV on Fe)", "starting_structure": "a calculated one from the Alexandria database"}, "values": {"neel_temperature_K": 191, "mean_field_temperature_K": 268, "curie_weiss_temperature_K": -274, "model_keeps_the_order": true, "magnon_bandwidth_meV": 28, "fastest_magnon_speed_km_per_s": 13, "slowest_magnon_speed_km_per_s": 9.3, "mean_spins_with_what_they_induce_μB": {"Fe": 5.0}, "chief_couplings": [{"pair": "Fe–Fe", "distance_Å": 4.55, "neighbours": 2, "spins": "opposed", "J_meV": -8.3}, {"pair": "Fe–Fe", "distance_Å": 5.13, "neighbours": 4, "spins": "opposed", "J_meV": -13.3}, {"pair": "Fe–Fe", "distance_Å": 6.86, "neighbours": 8, "spins": "parallel", "J_meV": -0.11}, {"pair": "Fe–Fe", "distance_Å": 7.26, "neighbours": 4, "spins": "parallel", "J_meV": 0.03}, {"pair": "Fe–Fe", "distance_Å": 8.57, "neighbours": 8, "spins": "opposed", "J_meV": -0.03}]}, "ground_state": {"method": "r²SCAN+U", "program": "dft", "energy_above_hull_meV_per_atom": 126, "magnetic_order": "antiferromagnetic"}, "notes_on_the_results": {"notes": ["They are fitted to E = −Σ J e·e over pairs of unit vectors, so a positive J favours parallel spins. There are 6 couplings, out to 9.1 Å, which take in those of longer bonds. Of the couplings, 1 is too small to tell from none, and taken as none. The fit misses the energies by 0.07 meV per spin, where those energies span 70 meV per spin.", "All of one atom's couplings add up to: Fe +69.3 meV. In such a sum each counts as positive where it favours this order. In the model, parallel spins lie 70 meV per spin above this order, with the structure held.", "In the model this order is stable against every small turn, so no spiral, canting or other order lies lower."]}, "run_times": {"this_property": ["r²SCAN+U single point, 10 runs (20 atoms, spin-polarised): from 16 s to 23 s (both of those: 48 k-points) on 4 vCPUs (AMD EPYC), summing to 3.3 min.", "r²SCAN+U single point, 8 runs (40 atoms, spin-polarised): from 11 s (24 k-points) to 19 s (32 k-points) on 16 vCPUs (AMD EPYC), summing to 2.0 min.", "UppASD, classical Heisenberg Monte Carlo temperature scan with the model's ground state and spin waves (2 spins and 26 couplings per cell, supercells of some thousands of spins): 23 s on 16 vCPUs (AMD EPYC).", "Together these used 51 vCPU-minutes."]}}